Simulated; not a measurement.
{"formula": "Ba2CeMoO6", "space_group": "I4/m", "property": "magnetic ground state among collinear orders", "method": {"name": "r²SCAN+U (U = 1 eV on Ce and 2.7 eV on Mo)", "program": "dft", "known_error": "On oxides and halides of Ce and uranium we have tested it on only two measured magnets, which are too few to give its error."}, "notes": ["The moments are spins alone, and a site's is that within a sphere whose radius is about 0.4 of its atom's shortest bond. That holds only a third to three quarters of a 4d or 5d ion's spin.", "The gap in r²SCAN+U may be too narrow, but a U on Mo or W can also open a gap in a crystal that is really a metal."], "caution": "Some of these results are doubtful; see the notes after them.", "structure": {"cell": {"a": 5.975, "c": 8.633}, "sites": [["Ba", "4d", 0, 0.5, 0.25], ["Ce", "2a", 0, 0, 0], ["Mo", "2b", 0, 0, 0.5], ["O", "4e", 0, 0, 0.2561], ["O", "8h", 0.2298, 0.2988, 0]], "relaxed_in": "r²SCAN+U (U = 1 eV on Ce and 2.7 eV on Mo)", "starting_structure": "a calculated one, made by putting other elements into a structure from the Materials Project or the Crystallography Open Database and relaxing it with the learned potential PET-OMat"}, "values": {"magnetic_order": "antiferromagnetic", "kind_of_order_is_decided_in_this_method": true, "net_moment_μB_per_formula_unit": 0.0, "site_moments_μB": {"Mo": [1.06, -1.06]}, "list_of_orders": [{"order": "the ground state's order (spins opposed in none of the Mo–Mo pairs at 5.97 Å and all at 6.04 Å)", "energy_meV_per_magnetic_atom": -23}, {"order": "spins opposed in all of the Mo–Mo pairs at 5.97 Å and half at 6.04 Å", "energy_meV_per_magnetic_atom": -10.4}, {"order": "spins opposed in half of the Mo–Mo pairs at 5.97 Å and half at 6.04 Å", "energy_meV_per_magnetic_atom": -8.9}, {"order": "parallel spins", "energy_meV_per_magnetic_atom": 0}]}, "ground_state": {"method": "r²SCAN+U", "program": "dft", "energy_above_hull_meV_per_atom": 8}, "notes_on_the_results": {"notes": ["By their coarse meshes of k-points, the list's energies can be several meV off.", "The crystal's relaxation began in space group P-1 with 10 atoms in the primitive cell, and ended within 0.03 Å of the higher symmetry of space group I4/m.", "Spins are parallel out to 5.98 Å, and opposed in all of the Mo–Mo pairs at 6.04 Å and in none at 8.45 Å. The spins form alternating (001) layers, 4.3 Å apart.", "This is the lowest state found from five collinear starts. The list's distances and energies, per Mo, are from rougher runs with fewer k-points, on the structure relaxed from parallel spins. With the two compared states relaxed and with the full k-points, this state lies 24 meV per Mo below parallel spins. The list leaves out the state without moments, which lies at +1150.", "The electrons with a U may settle in several states, and this is the lowest that a search found in this cell."]}}